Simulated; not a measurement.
{"formula": "NiMnO2F2", "space_group": "P2/c", "property": "effective masses", "method": {"name": "r²SCAN+U without spin–orbit coupling or phonons, as the bare bands' conductivity masses, averaged over each edge's carriers at 300 K", "program": "The DFT code and BoltzTraP2 26.3.1"}, "notes": ["A carrier's mass is the harmonic mean over directions.", "The distance to the next band is the least at one k-point, among the states within 0.1 eV of the edge.", "The moments are held in their order, which a real crystal may have lost at 300 K. Another order, even of nearly the same energy, can halve or double a heavy mass.", "Values are capped at 50 mₑ. A heavier mass is only rough, and the interpolation's noise can make it far too light.", "These masses can depend strongly on the U, and with the same U two codes differed by a quarter in one of our tests. Real carriers in such a crystal may hop as small polarons, which are left out.", "The remaining notes are on the crystal's structure and ground state.", "In our tests on oxides, the gap in r²SCAN with a U missed measured ones by 0.5 eV on average, and was about as often too wide as too narrow.", "r²SCAN+U can choose the wrong magnetic order, or give one to a crystal that really has none."], "caution": "Some of these results are doubtful; see the notes after them.", "values": {"electron_mass_mₑ": 7.7, "electron_masses_by_direction_mₑ": {"at 16° from [10−1]": 3.8, "at 22° from [101]": 10, "along b": 37}, "electron_density_of_states_mass_mₑ": 11, "effective_density_of_conduction_states_at_300_K_per_cm3": 9.1e+20, "distance_to_the_next_conduction_band_of_its_spin_eV": 0.0, "hole_mass_mₑ": 8.6, "hole_masses_by_direction_mₑ": {"at 2° from the normal to the bc plane": 3.2, "at 2° from c": 42, "along b": "over 50"}, "hole_density_of_states_mass_mₑ": 17, "effective_density_of_valence_states_at_300_K_per_cm3": 1.7e+21, "distance_to_the_next_valence_band_of_its_spin_eV": 0.0}, "structure": {"cell": {"a": 4.48, "b": 5.483, "c": 4.939, "beta": 89.86}, "sites": [["Ni", "2e", 0, 0.1668, 0.25], ["Mn", "2f", 0.5, 0.6163, 0.25], ["O", "4g", 0.2779, 0.3928, 0.4291], ["F", "4g", 0.2432, 0.1228, 0.9018]], "relaxed_in": "r²SCAN+U (U = 2.4 eV on Ni and 1.7 eV on Mn)", "starting_structure": "a calculated one, made by putting other elements into a structure from the Materials Project or the Crystallography Open Database and relaxing it with the learned potential PET-OMat"}, "ground_state": {"method": "r²SCAN+U", "program": "dft", "energy_above_hull_meV_per_atom": 42, "magnetic_order": "antiferromagnetic"}, "notes_on_the_results": {"notes": ["Holes: 3.19 mₑ at 2° from the normal to the bc plane, 41.8 at 2° from c and 85 along b, with a harmonic mean of 8.59. Their density-of-states mass, with all bands and valleys, is 16.5 mₑ. Two bands of one spin meet at the edge.", "The magnetic cell is twice as large as the crystal's primitive cell. That folds the bands, so the next band can be the same one, brought from another wavevector."], "on_the_method": {"known_error": "We have no test on magnets or on bands as narrow as its electrons' and holes', whose masses depend strongly on the functional and the U, and whose real carriers often hop as small polarons."}}, "run_times": {"this_property": ["r²SCAN+U single point with band energies, 6 runs (24 atoms, 168 k-points, spin-polarised): from 19 s (bands at 2 k-points) to 68 s (bands at 320 k-points) on 16 vCPUs (AMD EPYC), summing to 4.5 min.", "BoltzTraP2, band interpolation and Boltzmann transport (24 atoms, 16 bands, 433 irreducible k-points): 10 s on 4 vCPUs (AMD EPYC).", "Together these used 72 vCPU-minutes."]}}